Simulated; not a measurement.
{"formula": "Sr4Ag3Zn", "space_group": "Pmm2", "property": "Bader charges", "method": {"name": "r²SCAN, with Bader's analysis of the density", "program": "our DFT code", "known_error": "In our tests on over 100 crystals, our DFT code's and VASP's mean charges of an element differed by 0.01 e in the median, and by about 0.3 e at most, in perchlorates, where our DFT code's match a calculation with all the electrons."}, "notes": ["Sites are numbered by element in the order of the structure's list, and are given only where an element's atoms differ by 0.05 e or more.", "A Bader charge is not an oxidation state: in a salt it's usually smaller, and in an alloy it also counts how the atoms share the space.", "Our own script averages the atoms' charges, and gives any maximum of the density on a bond between two like atoms of a non-metal or metalloid to those atoms.", "Electrons between the atoms, as in an electride, count as an atom's unless the density has a maximum there."], "structure": {"cell": {"a": 4.499, "b": 4.697, "c": 11.979}, "sites": [["Sr", "1a", 0, 0, 0], ["Sr", "1b", 0, 0.5, 0.2825], ["Sr", "1c", 0.5, 0, 0.5011], ["Sr", "1d", 0.5, 0.5, 0.782], ["Ag", "1a", 0, 0, 0.7101], ["Ag", "1b", 0, 0.5, 0.5723], ["Ag", "1c", 0.5, 0, 0.201], ["Zn", "1d", 0.5, 0.5, 0.0801]], "relaxed_in": "r²SCAN", "starting_structure": "a calculated one from the Open Quantum Materials Database"}, "values": {"mean_charges_e": {"Sr": 1.27, "Ag": -1.32, "Zn": -1.09}, "charges_of_unlike_sites_e": {"Ag1": -1.28, "Ag2": -1.29, "Ag3": -1.4}, "mean_basin_volumes_Å3": {"Sr": 23.9, "Ag": 40.1, "Zn": 37.1}}, "ground_state": {"method": "r²SCAN", "program": "our DFT code", "energy_above_hull_meV_per_atom": 0, "magnetic_order": "none"}, "run_times": {"this_property": ["Our DFT code, r²SCAN single point with Bader charges (8 atoms, 336 k-points): 51 s on 4 vCPUs (AMD EPYC)."]}}